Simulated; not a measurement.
{"formula": "Ni3MoO4(TeO3)2", "space_group": "P2_12_12_1", "property": "band gap", "method": {"name": "HSE06, without phonons or spin–orbit coupling, but for the values that name the coupling", "program": "dft", "known_error": "In our tests on 44 magnetic insulators of 3d metals, HSE06 missed the measured gap, mostly an edge of absorption, by 0.7 eV on average, and was usually too wide."}, "notes": ["HSE06's band edges were sought on its k-mesh, at points where the ground state's bands lie at or near their edges, and where its own levels pointed to a narrower gap. So a place that symmetry doesn't fix is usually taken from those bands, and is only rough.", "Excitations within a partly filled d shell can absorb light far below this gap.", "That is with the moments along c, and is only an estimate, since a magnet's band edges may be other states in the two methods.", "Coordinates of k are in the reciprocal axes of the conventional cell.", "The remaining notes are on the crystal's structure and ground state.", "r²SCAN+U can choose the wrong magnetic order, or give one to a crystal that really has none."], "values": {"band_gap_eV": 3.99, "gap_type": "indirect, but nearly direct", "valence_top_at": "near k = (0.02, 0.22, 0.08)", "conduction_bottom_at": "near k = (0.43, 0, 0)", "least_direct_gap_eV": 4.01, "least_direct_gap_at": "near k = (0.43, 0, 0)", "band_gap_with_spin_orbit_eV": 3.98, "sizes_of_the_largest_moments_within_atomic_spheres_μB": {"Ni": 1.71}}, "structure": {"cell": {"a": 4.963, "b": 10.204, "c": 17.629}, "sites": [["Ni", "4a", 0.2003, 0.2182, 0.0669], ["Ni", "4a", 0.2475, 0.0382, 0.2299], ["Ni", "4a", 0.2479, 0.3903, 0.2158], ["Mo", "4a", 0.2041, 0.5139, 0.8975], ["Te", "4a", 0.1918, 0.7216, 0.1839], ["Te", "4a", 0.1935, 0.0323, 0.9183], ["O", "4a", 0.0422, 0.2129, 0.2307], ["O", "4a", 0.0682, 0.6503, 0.6175], ["O", "4a", 0.0717, 0.1442, 0.7154], ["O", "4a", 0.0732, 0.5774, 0.4556], ["O", "4a", 0.0789, 0.4203, 0.7079], ["O", "4a", 0.0772, 0.4421, 0.3183], ["O", "4a", 0.0803, 0.9793, 0.3319], ["O", "4a", 0.0841, 0.9154, 0.6279], ["O", "4a", 0.0991, 0.8415, 0.4712], ["O", "4a", 0.1096, 0.6489, 0.9487]], "relaxed_in": "r²SCAN+U (U = 2.4 eV on Ni and 2.7 eV on Mo)", "starting_structure": "a measured one from the Crystallography Open Database"}, "ground_state": {"method": "r²SCAN+U", "program": "dft", "energy_above_hull_meV_per_atom": 0, "band_gap_eV": 3.12, "band_gap_with_spin_orbit_eV": 3.11, "magnetic_order": "antiferromagnetic"}, "notes_on_the_results": {"notes": ["The gap with spin–orbit coupling is HSE06's, less the 0.01 eV that the coupling takes from the gap in r²SCAN+U on this structure."]}, "run_times": {"this_property": ["HSE06 single point with band energies (64 atoms, 6 k-points, bands at 3 k-points, spin-polarised): 1.9 min on 32 vCPUs (AMD EPYC)."]}}